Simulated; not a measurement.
{"formula": "C17H11Br2NO2", "space_group": "P-1", "property": "refractive index and optical absorption", "method": {"name": "r²SCAN+rVV10 by independent particles, moved to HSE06's gap, without excitons, local fields, phonons or spin–orbit coupling", "program": "dft", "known_error": "In our tests on three crystals of molecules or rare-gas atoms the refractive index was 6 to 9% too high, partly because their relaxed cells are denser than the measured ones."}, "notes": ["Local fields, which are strong in a molecule or a molecular ion, would lower the index most along its bonds, and can halve the birefringence, though they hardly changed a carbonate's.", "The onsets rest on HSE06's gap, which is too narrow in such crystals, and leave out excitons, which lower a real edge and so take back much of that error, or reverse it. In our two tests, that gap lay 0.3 and 0.4 eV above the measured edge of absorption.", "Coordinates of k are in the reciprocal axes of the conventional cell."], "caution": "Some of these results are doubtful; see the notes after them.", "values": {"refractive_index_at_long_wavelengths": 1.94, "electronic_permittivity": 3.78, "refractive_index_at_589_nm": 2.09, "refractive_index_at_589_nm_by_polarisation": {"at 29° from b": 1.8, "at 43° from a": 1.96, "at 15° from c": 2.48}, "birefringence_at_long_wavelengths": 0.477, "birefringence_at_589_nm": 0.671, "abbe_number": null, "onset_of_direct_absorption_at_1_per_μm_eV": 2.03, "onset_above_band_gap_eV": 0.1, "onset_of_direct_absorption_at_10_per_μm_eV": 2.7, "direct_absorption_at_589_nm_per_μm": 4.4, "efficiency_of_an_ideal_solar_cell_0.5_μm_thick_by_direct_absorption_percent": 20.3}, "structure": {"cell": {"a": 8.543, "b": 8.838, "c": 9.953, "alpha": 94.83, "beta": 97.95, "gamma": 106.27}, "sites": [["C", "2i", 0.0032, 0.2353, -0.0046], ["C", "2i", 0.0529, 0.1416, 0.2529], ["C", "2i", 0.0816, 0.8034, 0.7862], ["C", "2i", 0.1074, 0.7574, 0.9159], ["C", "2i", 0.1377, 0.1799, 0.0344], ["C", "2i", 0.1626, 0.1321, 0.1632], ["C", "2i", 0.1965, 0.4267, 0.6348], ["C", "2i", 0.2416, 0.4974, 0.5206], ["C", "2i", 0.3044, 0.0669, 0.2061], ["C", "2i", 0.2809, 0.4879, 0.7666], ["C", "2i", 0.3757, 0.6348, 0.5413], ["C", "2i", 0.4082, 0.129, 0.4575], ["C", "2i", 0.4143, 0.6262, 0.7886], ["C", "2i", 0.4478, 0.1706, 0.764], ["C", "2i", 0.4397, 0.7243, 0.3114], ["C", "2i", 0.4592, 0.7365, 0.4501], ["C", "2i", 0.4582, 0.6979, 0.6759], ["H", "2i", 0.0174, 0.7295, 0.1058], ["H", "2i", 0.072, 0.1049, 0.3535], ["H", "2i", 0.1659, 0.7965, 0.7152], ["H", "2i", 0.2139, 0.7179, 0.9487], ["H", "2i", 0.1727, 0.4469, 0.4198], ["H", "2i", 0.2219, 0.1702, 0.9641], ["H", "2i", 0.2581, 0.9476, 0.2343], ["H", "2i", 0.2425, 0.4296, 0.8531], ["H", "2i", 0.3745, 0.0597, 0.1232], ["H", "2i", 0.3376, 0.0868, 0.6995], ["H", "2i", 0.4787, 0.6751, 0.8914], ["O", "2i", 0.3123, 0.0111, 0.4879], ["O", "2i", 0.4724, 0.1761, 0.888], ["N", "2i", 0.4171, 0.1623, 0.3262], ["Br", "2i", 0.0114, 0.2418, 0.6079], ["Br", "2i", 0.2689, 0.5627, 0.198]], "relaxed_in": "r²SCAN+rVV10", "starting_structure": "a measured one from the Crystallography Open Database"}, "ground_state": {"method": "r²SCAN+rVV10", "program": "dft", "energy_above_hull_meV_per_atom": 289, "magnetic_order": "none"}, "notes_on_the_results": {"notes": ["Every transition is moved up by 0.70 eV, which makes the least direct gap 2.03 eV, as in HSE06. The band gap in HSE06 is 1.93 eV, and without phonons nothing is absorbed between the two.", "The transition across r²SCAN+rVV10's least direct gap, at a point near k = (0.17, 0.17, 0.39), is weak: its Kane energy 2|p|²/m is 0.06 eV, as a mean over polarisations. The first transition at that point whose mean Kane energy is 1 eV or more lies 2.83 eV higher.", "Some polarisation reaches 1 per μm at 2.03 eV, and at 2.72 eV all of them do, a spread of 0.69 eV. The first polarisation lies at 40° from b and the last at 31° from a, 65° apart.", "Up to 9 eV, the mean ε₂, smoothed by 0.1 eV, has 5 peaks, of which the lowest in energy and the most prominent are 1.6 at 3.1 eV, 1.7 at 3.6 eV, 2.9 at 4.9 eV and 4.7 at 5.8 eV.", "Light of 589 nm lies above the direct gap, so the index there is the real part of a complex one, which we haven't tested and which can change fast with the wavelength. The mean index rises by 0.0894 from 656 to 486 nm, for an Abbe number of 12.1, which doesn't count, since the crystal absorbs at or near those wavelengths.", "Sunlight (AM1.5G) offers 16.1 mA/cm² above the band gap of 1.93 eV, of which a film 500 nm thick on a mirror, with no reflection at its front, absorbs 13.5 by direct transitions. With only the radiative loss of a perfect absorber with that gap, a film's efficiency would be 20.3%.", "The remaining notes are on the crystal's structure and ground state.", "Its volume ends 5% smaller than in the measured structure from which it began. The calculation leaves out thermal and zero-point expansion.", "In our tests on crystals of molecules, so narrow a gap in r²SCAN+rVV10 was typically 25 to 40% narrower than HSE06's, which may itself be too narrow."]}, "run_times": {"this_property": ["HSE06 single point with band energies (66 atoms, 12 k-points, bands at 7 k-points): 62 s on 32 vCPUs (Intel Xeon).", "r²SCAN+rVV10 single point with independent-particle optics (66 atoms, 30 k-points, 276 bands, k·p interpolation between the k-points): 2.4 min on 16 vCPUs (Intel Xeon).", "r²SCAN+rVV10 single point with independent-particle optics (66 atoms, 30 k-points, 1 k-point for the optics, 80 empty bands): 52 s on 16 vCPUs (Intel Xeon).", "Together these used 86 vCPU-minutes."]}}